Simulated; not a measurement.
{"formula": "ZnSnF6", "space_group": "R-3", "property": "electronic permittivity and Born charges", "method": {"name": "HSE06 perturbation theory, with the ions held, on the structure from r²SCAN", "program": "dft", "known_error": "In our tests of HSE06 on 19 crystals without moments, the electronic permittivity was typically 2% from the measured one, and at worst 35% too low."}, "notes": ["The indices and the reflectance, at normal incidence, hold well below the gap and above the vibrations, and the polarisability is by Clausius and Mossotti's relation. A single permittivity is a mean over directions, and the single index and the reflectance follow from the mean electronic permittivity. The principal indices are listed lowest first, and the birefringence is their spread.", "Tensors have x along a and y in the plane of a and b, and a Born tensor is that of the atom at its site's listed position, with a row for each direction of the field.", "The structure's stability wasn't tested in HSE06.", "The values leave out spin–orbit coupling.", "The remaining notes are on the crystal's structure and ground state.", "The gap of a halide in r²SCAN is typically 25 to 35% too narrow, by our tests."], "values": {"electronic_permittivity": 2.17, "refractive_index": 1.47, "principal_refractive_indices": [1.468, 1.468, 1.479], "birefringence": 0.011, "reflectance_below_the_gap": 0.036, "electronic_polarisability_Å3_per_formula_unit": 7.1, "electronic_permittivity_tensor": [[2.16, 0, 0], [0, 2.16, 0], [0, 0, 2.19]], "born_charges_e": [{"site": "Zn", "mean": 2.43, "tensor": [[2.37, -0.24, 0], [0.24, 2.37, 0], [0, 0, 2.54]]}, {"site": "Sn", "mean": 3.87, "tensor": [[3.85, 0.25, 0], [-0.25, 3.85, 0], [0, 0, 3.91]]}, {"site": "F", "mean": -1.05, "tensor": [[-1.14, -0.27, 0.41], [-0.27, -0.94, 0.28], [0.41, 0.27, -1.08]]}]}, "structure": {"cell": {"a": 5.139, "c": 13.935}, "sites": [["Zn", "3a", 0, 0, 0], ["Sn", "3b", 0, 0, 0.5], ["F", "18f", 0.0038, 0.3733, 0.2488]], "relaxed_in": "r²SCAN", "starting_structure": "a calculated one from the Materials Project"}, "ground_state": {"method": "r²SCAN", "program": "dft", "energy_above_hull_meV_per_atom": 0, "magnetic_order": "none"}, "run_times": {"this_property": ["HSE06 single point (8 atoms, 3×3×3 k-mesh): 8 s on 16 vCPUs (AMD EPYC).", "HSE06 DFPT permittivity and Born charges with their ground state (8 atoms, 3×3×3 k-mesh, 4×4×4 k-mesh for the field's response in a reduced basis, 3×3×3 k-mesh for the exact exchange in that response): 9.8 min on 16 vCPUs (Intel Xeon).", "Together these used 2.6 vCPU-hours."]}}